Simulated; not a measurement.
{"formula": "Mg2HfSnN4", "space_group": "P2/m", "property": "orbital make-up of the electronic states", "method": {"name": "r²SCAN, with Löwdin's projections of the states", "program": "our DFT code", "known_error": "In our tests on 61 crystals, our DFT code and VASP agreed within 0.05 eV on a centre and 1 point on a share nine times in ten, but another choice of orbitals often changes a share by 10 to 60% of itself, and typically moves a centre by 0.1 eV, or by 0.3 for an early metal's d and 0.7 for a metal's p."}, "notes": ["Our DFT code projects the states on free atoms' orbitals, made orthogonal by Löwdin's method, and our own script averages over energy, so counts and shares are approximate.", "A shell's centre is the mean energy of the middle 80% of its filled states, over all its element's atoms, and its marks are the means around their 10% and 90% points. Its count includes its share of the bonds, so a formally empty shell has one too.", "What a shell has below the lowest energy that is counted, as in the 2s bands of N, O and F, is left out, so its count can be short.", "Energies are from the valence-band top, and states are counted down to −12 eV, or −17 for Sn 5s. A shell may have gaps between its marks, so its centre is a mean and needn't be a level. Weight in a distant band can pull a mark far out, and the centre too.", "The shares of the highest filled and the lowest empty state are means over any states that are degenerate with them. Those within 0.3 eV can differ, since a flatter band nearby can outweigh that state.", "The rest of the states lies in shells that aren't named, such as most elements' outer s, or in no orbital, as between the atoms. Most metals' empty p shells aren't projected on, so their neighbours' counts and shares take in part of that weight.", "These states are calculated without spin–orbit coupling, which would split Hf 5d and Sn 5p.", "The remaining notes are on the crystal's structure and ground state.", "The gap in r²SCAN is typically 20 to 30% too narrow, by our tests."], "values": {"filled_shells": {"Hf 5d": {"electrons_per_atom": 2.0, "centre_eV": -3.34, "lower_mark_eV": -5.9, "upper_mark_eV": -1.4}, "Sn 5s": {"electrons_per_atom": 0.9, "centre_eV": -8.76, "lower_mark_eV": -15.5, "upper_mark_eV": -5.0}, "Sn 5p": {"electrons_per_atom": 1.1, "centre_eV": -4.04, "lower_mark_eV": -5.2, "upper_mark_eV": -2.1}, "N 2p": {"electrons_per_atom": 4.5, "centre_eV": -2.39, "lower_mark_eV": -5.2, "upper_mark_eV": -0.6}}, "shares_within_0.3_eV_of_the_valence_band_top_percent": {"N 2p": 95, "Hf 5d": 1, "the rest": 3}, "shares_within_0.3_eV_of_the_conduction_band_bottom_percent": {"Sn 5s": 39, "Hf 5d": 38, "N 2p": 11, "the rest": 13}, "shares_of_the_highest_filled_state_percent": {"N 2p": 97, "the rest": 3}, "shares_of_the_lowest_empty_state_percent": {"Sn 5s": 42, "Hf 5d": 36, "N 2p": 10, "the rest": 11}}, "structure": {"cell": {"a": 5.483, "b": 3.174, "c": 5.492, "beta": 109.88}, "sites": [["Mg", "1a", 0, 0, 0], ["Mg", "1e", 0.5, 0.5, 0], ["Hf", "1f", 0, 0.5, 0.5], ["Sn", "1g", 0.5, 0, 0.5], ["N", "2m", 0.2412, 0, 0.7411], ["N", "2n", 0.2554, 0.5, 0.2601]], "relaxed_in": "r²SCAN", "starting_structure": "a calculated one from the Alexandria database"}, "ground_state": {"method": "r²SCAN", "program": "our DFT code", "energy_above_hull_meV_per_atom": 82, "magnetic_order": "none"}, "run_times": {"this_property": ["Our DFT code, r²SCAN single point with density of states (8 atoms, 200 k-points, 2,178-point k-mesh for the density of states): 15 s on 16 vCPUs (AMD EPYC)."]}}